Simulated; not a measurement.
{"formula": "Sr2PdO4", "space_group": "Pbam", "property": "electronic permittivity and Born charges", "method": {"name": "HSE06 perturbation theory, with the ions held, on the structure from r²SCAN", "program": "dft", "known_error": "In our tests of HSE06 on 19 crystals without moments, the electronic permittivity was typically 2% from the measured one, and at worst 35% too low."}, "notes": ["The indices and the reflectance, at normal incidence, hold well below the gap and above the vibrations, and the polarisability is by Clausius and Mossotti's relation. A single permittivity is a mean over directions, and the single index and the reflectance follow from the mean electronic permittivity. The principal indices are listed lowest first, and the birefringence is their spread.", "Tensors have x along a and y in the plane of a and b, and a Born tensor is that of the atom at its site's listed position, with a row for each direction of the field. An element's sites are numbered in the structure's order.", "The structure's stability wasn't tested in HSE06."], "caution": "Some of these results are doubtful; see the notes after them.", "values": {"electronic_permittivity": 5.22, "refractive_index": 2.29, "principal_refractive_indices": [2.03, 2.122, 2.655], "birefringence": 0.624, "reflectance_below_the_gap": 0.153, "electronic_polarisability_Å3_per_formula_unit": 13.9, "electronic_permittivity_tensor": [[4.12, 0, 0], [0, 4.5, 0], [0, 0, 7.05]], "born_charges_e": [{"site": "Sr", "mean": 2.56, "tensor": [[2.97, 0.43, 0], [0.91, 2.48, 0], [0, 0, 2.22]]}, {"site": "Pd", "mean": 3.4, "tensor": [[1.24, -0.55, 0], [-0.56, 2.74, 0], [0, 0, 6.24]]}, {"site": "O1", "mean": -2.14, "tensor": [[-1.65, -0.32, 0], [-0.36, -1.16, 0], [0, 0, -3.6]]}, {"site": "O2", "mean": -2.12, "tensor": [[-1.95, 0.4, 0], [0.56, -2.69, 0], [0, 0, -1.74]]}]}, "structure": {"cell": {"a": 6.094, "b": 9.835, "c": 3.312}, "sites": [["Sr", "4g", 0.0792, 0.3188, 0], ["Pd", "2b", 0, 0, 0.5], ["O", "4g", 0.1968, 0.0504, 0], ["O", "4h", 0.1292, 0.8112, 0.5]], "relaxed_in": "r²SCAN", "starting_structure": "a calculated one from the Open Quantum Materials Database"}, "ground_state": {"method": "r²SCAN", "program": "dft", "energy_above_hull_meV_per_atom": 80, "magnetic_order": "none"}, "notes_on_the_results": {"notes": ["Where the gap without exact exchange is narrow or closed, as it is here, HSE06's electronic permittivity can be far off.", "The remaining notes are on the crystal's structure and ground state.", "In our tests on compounds of Rh, Ir, Pd, Pt or Au with oxygen or a halogen, so narrow a gap in r²SCAN was typically 45 to 65% narrower than HSE06's, which may itself be too wide."]}, "run_times": {"this_property": ["HSE06 single point (14 atoms, 48 k-points): 12 s on 16 vCPUs (AMD EPYC).", "HSE06 DFPT permittivity and Born charges with their ground state (14 atoms, 48 k-points, further k-points of its own for the field's response): 2.4 min on 16 vCPUs (Intel Xeon).", "Together these used 41 vCPU-minutes."]}}